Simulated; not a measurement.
{"property": "hyperfine couplings of a paramagnetic defect, as ESR and ENDOR would see them", "host": "4H-SiC", "formula": "SiC", "defect": "Be on a site of Si next to Ge on a site of Si", "symbol": "Be_Si–Ge_Si", "charge": -1, "spin_S": "1/2", "lies_on": "the hexagonal site of Si and the hexagonal site of Si", "method": "Every coupling is calculated by DFT, and not measured, in the plane-wave PAW program VASP 6.6.1 (a patched build), with the tensors as in Szász, Hornos, Marsman and Gali (Phys. Rev. B 88, 075202). Each is under its method's name: the screened hybrid HSE06; DD-PBE0, an unscreened hybrid with a share of 1/ε∞ = 0.151 of exact exchange (with ε∞ from r²SCAN in our DFT code); the meta-GGA r²SCAN; or the GGA PBEsol. With less exact exchange a trapped carrier tends to spread further. The cell has 160 sites, on r²SCAN's lattice from our DFT code, with the Γ point alone, a cutoff of 400 eV and the PAW files Be_sv, C, Ge_d_GW and Si_GW. The starting structure and the spin came from an earlier search over sites, shapes and spins, in r²SCAN and HSE06 in our DFT code. HSE06 relaxed it at that spin, aiming at forces under 0.05 eV/Å. Each method was then made self-consistent at that one structure and spin, from HSE06's orbitals. To show the one k-point's error, which is probably smaller in the hybrids, PBEsol was also run on a 2×2×2 Monkhorst–Pack mesh. The contact term includes VASP's perturbative term for the core's polarisation at C, which VASP finds with a GGA's potential in every method. It leaves out the frozen core's polarisation at Ge and Si. The calculation is scalar-relativistic, with no spin–orbit coupling, and so has no g shift and no orbital term. It has no vibrations either. Nuclear spins, moments and abundances are from EasySpin's table, after Stone (IAEA INDC(NDS)-0658 and 0650).", "lab_check": "For nuclei other than transition-metal guests' own, the method passed its check against 73 measured couplings of 45 centres: HSE06's median error in a coupling's size was 7%, with 65 within 30%. DD-PBE0's was 7%, r²SCAN's 10% and PBEsol's 19%. HSE06's median error in 16 measured quadrupole couplings' sizes was 8%, and 58 of 71 centres had the point group of their source's model. Signs weren't checked, and many of the measured values were read from abstracts or from others' tables. Another 8 measured centres have no finished calculation.", "known_error": "In tests in HSE06 on a few centres, the largest coupling of the atom with the most spin changed by up to 7% in a cell twice as large (5 centres, in SiC, AlN, Si₃N₄ and HfO₂), by up to 3% with a higher cutoff and finer grids (9 centres), and by under 1% when relaxed further (10). In the first two of those tests, weaker couplings changed by up to 11% and 6%. All of those were at the Γ point. For five more centres in smaller cells of InGaZnO₄, In₂O₃ and ZnO, three of them at a mean-value point, the higher cutoff and finer grids changed none by over 4%. In narrower gaps the spin reaches further, and the errors are larger: for Se⁺ in Si, in PBEsol, 512 sites on a mesh changed the nearest Si's coupling by about 20%, and a weaker one by over a factor of two. Each PAW file was tested on a few small radicals or free ions, against all-electron X2C in PySCF in the same functional, with the coupling's operator by our own code. Each isotope below has VASP's error in a for the worst test with s-like spin, and for the worst with pure p or d spin, whose a comes from polarisation alone, where there was such a test. Those errors are percentages of the all-electron HSE06 value, and a positive one lies on the side away from zero. With p or d spin, much of r²SCAN's and PBEsol's difference from HSE06 in a is this error in the core's treatment, so b and the atoms' spins compare the functionals more fairly. The field gradients weren't tested in that way. Quadrupole couplings of B, Zn, Ga, Ge and In may be somewhat off. Searching 61 defects again, with three times the random moves, found a lower state at 7 of their 183 stable charges (4%).", "definitions": "Couplings are for H = S·A·I, with the state's whole spin S, and include the sign of the isotope's magnetic moment. The isotropic part a is the contact term. The axial part b is half of the dipolar principal value of largest size, so an axial tensor has a + 2b along its axis and a − b across it. At g = 2, 28.0 MHz splits a line by 1 mT. Vzz is the electric field gradient's principal value of largest size, and η is |Vxx − Vyy|/|Vzz|. In the methods other than HSE06, b and Vzz are from the principal values whose axes lie nearest to HSE06's. An atom's spin is the net spin, in electrons, of all the space that is nearer to it than to any other atom, so a vacancy's is shared among its neighbours. The parts by angular momentum are those within its PAW sphere, which misses much of a diffuse orbital and can take in some of a neighbour's. Places are in Å from the defect's middle. They and the axes are in the Cartesian frame of the primitive cell below. A small v is a vacancy.", "notes": ["The quadrupole coupling of Be may be somewhat too large, through its PAW file.", "In r²SCAN the a of Be is a little rough. "], "structure_in_HSE06": {"in_words": "One Ge lies on a 4-fold site of Si, with 4 C at 1.94 to 1.98 Å. One Be lies on a 4-fold site of Si, with 4 C at 1.83 to 2.23 Å. Those two atoms are 2.89 Å apart.", "atoms_as_element_x_y_z_spin": ["Ge 0.77 -1.22 -0.04 0.01", "Be -0.77 1.22 0.04 0.05", "C 0.78 0.61 -0.70 0.08", "C -2.30 0.52 -0.67 0.03", "C -0.75 1.40 1.87 0.03", "C -0.81 -2.18 -0.69 0.00", "C 0.79 -1.25 1.92 0.00", "C 2.38 -2.17 -0.69 0.03", "C -0.75 3.32 -0.72 0.55"]}, "spin_on_all_atoms_by_element": {"HSE06": {"Be": 0.05, "C": 0.91, "Ge": 0.01, "Si": 0.03}, "DD-PBE0": {"Be": 0.05, "C": 0.9, "Ge": 0.01, "Si": 0.04}, "r²SCAN": {"Be": 0.05, "C": 0.92, "Ge": 0.01, "Si": 0.03}, "PBEsol": {"Be": 0.05, "C": 0.88, "Ge": 0.01, "Si": 0.06}, "PBEsol on the mesh": {"Be": 0.05, "C": 0.86, "Ge": 0.01, "Si": 0.07}}, "isotopes": {"⁹Be": {"I": "3/2", "γ/2π_MHz/T": -5.983, "Q_barn": 0.0529, "natural_abundance_percent": 100.0, "tests_on_radicals": {"with s-like spin": {"all_electron_a_in_HSE06_MHz": -180, "VASP's_error_percent": {"HSE06": 0, "r²SCAN": -8, "PBEsol": 1}}, "VASP's_error_in_b_in_HSE06_percent": -4}}, "⁷³Ge": {"I": "9/2", "γ/2π_MHz/T": -1.49, "Q_barn": -0.19, "natural_abundance_percent": 7.73, "tests_on_radicals": {"with s-like spin": {"all_electron_a_in_HSE06_MHz": -209, "VASP's_error_percent": {"HSE06": -3, "r²SCAN": -4, "PBEsol": 0}}, "with pure p spin": {"all_electron_a_in_HSE06_MHz": -60.2, "VASP's_error_percent": {"HSE06": -12, "r²SCAN": -18, "PBEsol": 1}}, "VASP's_error_in_b_in_HSE06_percent": -1}}, "¹³C": {"I": "1/2", "γ/2π_MHz/T": 10.708, "natural_abundance_percent": 1.07, "tests_on_radicals": {"with s-like spin": {"all_electron_a_in_HSE06_MHz": 288, "VASP's_error_percent": {"HSE06": 1, "r²SCAN": 9, "PBEsol": 5}}, "with pure p spin": {"all_electron_a_in_HSE06_MHz": 83.2, "VASP's_error_percent": {"HSE06": 5, "r²SCAN": 40, "PBEsol": 19}}, "VASP's_error_in_b_in_HSE06_percent": 3}}, "²⁹Si": {"I": "1/2", "γ/2π_MHz/T": -8.465, "natural_abundance_percent": 4.6832, "tests_on_radicals": {"with s-like spin": {"all_electron_a_in_HSE06_MHz": -416, "VASP's_error_percent": {"HSE06": 1, "r²SCAN": -5, "PBEsol": 2}}, "with pure p spin": {"all_electron_a_in_HSE06_MHz": -145, "VASP's_error_percent": {"HSE06": 3, "r²SCAN": -15, "PBEsol": 8}}, "VASP's_error_in_b_in_HSE06_percent": -1}}}, "about_the_shells": "No symmetry was imposed on the runs. The approximate point group has those of the crystal's operations that keep the nearby atoms within 0.07 Å (0.2 Å in a flexible network, if its bonds match), and the main spins and their couplings within 15%, in HSE06 or on a mesh if one was run. Spins and tensors are averaged over it, since the supercell and its k-point often have less symmetry than the defect. Where they split like nuclei by more than that, the group found is too low. A shell is the nuclei of one element that lie about as far from the defect's middle and whose principal values match within about 5% of the largest, by symmetry or by chance. Its values are their mean, and its place, neighbours and axis are those of one of them. Only the defect's own atoms, those with the most spin and the most strongly coupled are given, and none that lies nearly as close to the defect's image in the next cell. The values are for one frozen structure, whose spin can be gathered on fewer atoms than ESR finds. A real centre that hops or tunnels between like distortions shows their average, and one on another of the host's sites may differ.", "approximate_point_group": "C1", "shells": [{"nucleus": "⁹Be", "count": 1, "role": "the defect's own", "place_Å": "-0.77 1.22 0.04", "from_the_nearest_atom_with_the_most_spin_Å": 2.23, "neighbours": "3 C at 1.83 to 1.84 Å", "spin_on_each_atom": {"HSE06": 0.053, "DD-PBE0": 0.052, "r²SCAN": 0.047, "PBEsol": 0.049, "PBEsol on the mesh": 0.053}, "spin_in_its_sphere_in_HSE06": {"s": -0.002, "p": 0.021}, "isotropic_a_MHz": {"HSE06": 3.16, "DD-PBE0": 2.05, "r²SCAN": 3.7, "PBEsol": -0.17, "PBEsol on the mesh": -0.3}, "axial_b_MHz": {"HSE06": -1.46, "DD-PBE0": -1.36, "r²SCAN": -1.35, "PBEsol": -1.1, "PBEsol on the mesh": -1.16}, "principal_values_in_HSE06_MHz": [4.8, 4.43, 0.24], "axis_of_b_in_HSE06": "-0.13 0.96 -0.26", "quadrupole_coupling_eQVzz/h_MHz": {"HSE06": 1.61, "DD-PBE0": 1.56, "r²SCAN": 1.53, "PBEsol": 1.41, "PBEsol on the mesh": 1.44}, "η_in_HSE06": 0.02}, {"nucleus": "⁷³Ge", "count": 1, "role": "the defect's own", "place_Å": "0.77 -1.22 -0.04", "from_the_nearest_atom_with_the_most_spin_Å": 4.84, "neighbours": "4 C at 1.94 to 1.98 Å", "spin_on_each_atom": {"HSE06": 0.011, "DD-PBE0": 0.012, "r²SCAN": 0.011, "PBEsol": 0.014, "PBEsol on the mesh": 0.015}, "spin_in_its_sphere_in_HSE06": {"p": 0.01, "d": 0.003}, "isotropic_a_MHz": {"PBEsol": 1.26, "PBEsol on the mesh": -4.29}, "axial_b_MHz": {"HSE06": -1.44, "DD-PBE0": -1.54, "r²SCAN": -1.46, "PBEsol": -1.65, "PBEsol on the mesh": -1.2}, "principal_values_in_HSE06_MHz": [4.16, 4.0, -0.23], "axis_of_b_in_HSE06": "-0.15 0.95 -0.26", "quadrupole_coupling_eQVzz/h_MHz": {"HSE06": 11.7, "DD-PBE0": 11.1, "r²SCAN": 11.3, "PBEsol": 10.3, "PBEsol on the mesh": 11.0}, "η_in_HSE06": 0.77}, {"nucleus": "¹³C", "count": 1, "role": "the one with the most spin in HSE06", "place_Å": "-0.75 3.32 -0.72", "neighbours": "3 Si at 1.85 to 1.86 Å", "spin_on_each_atom": {"HSE06": 0.546, "DD-PBE0": 0.507, "r²SCAN": 0.521, "PBEsol": 0.412, "PBEsol on the mesh": 0.424}, "spin_in_its_sphere_in_HSE06": {"s": 0.02, "p": 0.286}, "isotropic_a_MHz": {"HSE06": 73.6, "DD-PBE0": 63.9, "r²SCAN": 107, "PBEsol": 48.4, "PBEsol on the mesh": 52.4}, "core's_part_of_a_in_HSE06_MHz": -57.9, "axial_b_MHz": {"HSE06": 50.6, "DD-PBE0": 47.5, "r²SCAN": 50.0, "PBEsol": 38.1, "PBEsol on the mesh": 38.9}, "principal_values_in_HSE06_MHz": [175, 23.0, 23.0], "axis_of_b_in_HSE06": "-0.06 0.96 -0.28"}, {"nucleus": "¹³C", "count": 1, "place_Å": "0.78 0.61 -0.70", "from_the_nearest_atom_with_the_most_spin_Å": 3.11, "neighbours": "1 Be at 1.83 Å, 2 Si at 1.84 Å and 1 Ge at 1.94 Å", "spin_on_each_atom": {"HSE06": 0.081, "DD-PBE0": 0.087, "r²SCAN": 0.085, "PBEsol": 0.092, "PBEsol on the mesh": 0.072}, "spin_in_its_sphere_in_HSE06": {"s": 0.005, "p": 0.047}, "isotropic_a_MHz": {"HSE06": 22.3, "DD-PBE0": 20.9, "r²SCAN": 28.1, "PBEsol": 18.4, "PBEsol on the mesh": 18.3}, "core's_part_of_a_in_HSE06_MHz": -9.35, "axial_b_MHz": {"DD-PBE0": 9.14, "r²SCAN": 9.07, "PBEsol": 9.35, "PBEsol on the mesh": 7.17}, "principal_values_in_HSE06_MHz": [39.5, 13.8, 13.6], "axis_of_b_in_HSE06": "-0.53 0.85 0.03"}, {"nucleus": "²⁹Si", "count": 1, "place_Å": "-2.31 4.05 -0.02", "from_the_nearest_atom_with_the_most_spin_Å": 1.86, "neighbours": "4 C at 1.86 to 1.90 Å", "spin_on_each_atom": {"HSE06": 0.007, "DD-PBE0": 0.008, "r²SCAN": 0.004, "PBEsol": 0.011, "PBEsol on the mesh": 0.011}, "spin_in_its_sphere_in_HSE06": {"s": -0.003, "p": -0.004, "d": 0.01}, "isotropic_a_MHz": {"HSE06": 28.4, "DD-PBE0": 25.1, "r²SCAN": 26.4, "PBEsol": 17.8, "PBEsol on the mesh": 15.4}, "axial_b_MHz": {"HSE06": -1.37, "DD-PBE0": -1.38, "r²SCAN": -1.3, "PBEsol": -1.25, "PBEsol on the mesh": -0.79}, "principal_values_in_HSE06_MHz": [30.7, 28.9, 25.7], "axis_of_b_in_HSE06": "0.78 -0.51 -0.36"}, {"nucleus": "¹³C", "count": 1, "place_Å": "-2.29 5.84 -0.67", "from_the_nearest_atom_with_the_most_spin_Å": 2.96, "neighbours": "4 Si at 1.89 to 1.90 Å", "spin_on_each_atom": {"HSE06": 0.066, "DD-PBE0": 0.068, "r²SCAN": 0.068, "PBEsol": 0.07, "PBEsol on the mesh": 0.056}, "spin_in_its_sphere_in_HSE06": {"s": 0.003, "p": 0.041}, "isotropic_a_MHz": {"PBEsol": 8.02, "PBEsol on the mesh": 12.9}, "core's_part_of_a_in_HSE06_MHz": -8.44, "axial_b_MHz": {"HSE06": 7.61, "DD-PBE0": 7.84, "r²SCAN": 7.99, "PBEsol": 7.86, "PBEsol on the mesh": 5.87}, "principal_values_in_HSE06_MHz": [27.3, 4.51, 4.35], "axis_of_b_in_HSE06": "-0.33 0.94 -0.12"}, {"nucleus": "²⁹Si", "count": 2, "place_Å": "0.80 4.07 -0.03", "from_the_nearest_atom_with_the_most_spin_Å": 1.85, "neighbours": "4 C at 1.85 to 1.90 Å", "spin_on_each_atom": {"HSE06": 0.004, "DD-PBE0": 0.005, "r²SCAN": 0.001, "PBEsol": 0.007, "PBEsol on the mesh": 0.007}, "spin_in_its_sphere_in_HSE06": {"s": -0.003, "p": -0.007, "d": 0.009}, "isotropic_a_MHz": {"HSE06": 25.0, "DD-PBE0": 22.1, "r²SCAN": 23.8, "PBEsol": 16.3, "PBEsol on the mesh": 16.5}, "axial_b_MHz": {"HSE06": 0.57, "DD-PBE0": 0.44, "r²SCAN": 0.49, "PBEsol": 0.13, "PBEsol on the mesh": 0.17}, "principal_values_in_HSE06_MHz": [26.2, 24.6, 24.3], "axis_of_b_in_HSE06": "-0.05 0.95 -0.32"}, {"nucleus": "¹³C", "count": 2, "place_Å": "0.79 5.86 -0.67", "from_the_nearest_atom_with_the_most_spin_Å": 2.97, "neighbours": "4 Si at 1.88 to 1.90 Å", "spin_on_each_atom": {"HSE06": 0.036, "DD-PBE0": 0.037, "r²SCAN": 0.038, "PBEsol": 0.038, "PBEsol on the mesh": 0.041}, "spin_in_its_sphere_in_HSE06": {"s": 0.002, "p": 0.021}, "isotropic_a_MHz": {"DD-PBE0": 9.2, "r²SCAN": 12.3, "PBEsol": 7.25, "PBEsol on the mesh": 9.06}, "core's_part_of_a_in_HSE06_MHz": -4.29, "axial_b_MHz": {"HSE06": 4.1, "DD-PBE0": 4.15, "r²SCAN": 4.34, "PBEsol": 4.1, "PBEsol on the mesh": 4.39}, "principal_values_in_HSE06_MHz": [18.6, 6.46, 6.17], "axis_of_b_in_HSE06": "0.21 0.97 -0.15"}], "agreement_between_methods": {"about": "Each is against HSE06. The overlap is 1 − Σ|s − s′|/Σ(|s| + |s′|) over all atoms, and is 1 where their spins are the same. The counts and the mean are over the shells above that have a principal value of 5 MHz or more in HSE06, and the mean is of the changes' sizes, in the principal value whose axis lies nearest to that of HSE06's largest.", "DD-PBE0": {"overlap_of_the_atoms'_spins": 0.96, "shells_with_the_same_sign_of_a": "6 of 6", "same_strongest_shell": true, "mean_change_in_the_largest_principal_value_percent": 7}, "r²SCAN": {"overlap_of_the_atoms'_spins": 0.96, "shells_with_the_same_sign_of_a": "6 of 6", "same_strongest_shell": true, "mean_change_in_the_largest_principal_value_percent": 13}, "PBEsol": {"overlap_of_the_atoms'_spins": 0.86, "shells_with_the_same_sign_of_a": "6 of 6", "same_strongest_shell": true, "mean_change_in_the_largest_principal_value_percent": 23}}, "host_crystal": {"space_group": "P6_3mc", "primitive_cell_Å": ["3.0779 0.0000 0.0000", "-1.5390 2.6655 0.0000", "0.0000 0.0000 10.0772"], "supercell_matrix": [[0, 4, 0], [2, -1, -1], [-5, -2, 0]], "nearest_image_Å": 12.3}, "run_times": ["a rough start in PBEsol or PBEsol+U, an HSE06 relaxation, and the couplings in HSE06 and then in the three other methods, and in PBEsol on a mesh, in VASP (160 atoms): 8,629 s on 16 vCPUs (Intel Xeon)."]}